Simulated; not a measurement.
{"what": "the O 1s and Ga 2p XPS lines at a defect", "defect": "interstitial O", "place": "5.7 Å into the amorphous InGaZnO₄ from interface 1, amorphous InGaZnO₄ under amorphous SiO₂", "stack": "amorphous SiO₂ on amorphous InGaZnO₄", "series": ["XPS lines: interstitial O in a stack of amorphous SiO₂ on amorphous InGaZnO₄, by its depth at interface 2, amorphous InGaZnO₄ over amorphous SiO₂"], "model": "The clean cell has 245 atoms and is 11.0 × 11.0 Å in the plane. It repeats 14 Å of amorphous InGaZnO₄ and 12 Å of amorphous SiO₂, with no vacuum. The periodic stack has 14 Å of amorphous InGaZnO₄ and 12 Å of amorphous SiO₂, with two abrupt interfaces and no hydrogen. Both glasses were melted and quenched together, with walls to keep their cations from mixing, on the learned potential NEP89, and then annealed on the learned potential PET-MAD, while a restraint kept the layers from polarising along the normal. This one was chosen from 8 that r²SCAN relaxed, by their energies, gaps, built-in fields and odd coordinations. r²SCAN aged it by keeping whichever of 644 local disturbances lowered it, and relaxed its atoms and its period at a fixed area. The disorder of so small a cell leaves a built-in field of about 0.6 V/nm in the amorphous SiO₂, in r²SCAN. It is one model of many possible local structures.", "method": "XPS binding energies by ΔSCF in VASP 6.6.1, with plane waves to 420 eV and PAW potentials, in the screened hybrid HSE06, the meta-GGA r²SCAN and the GGA PBEsol, each self-consistent. A binding energy is the total energy with one core electron taken from one atom, less the ground state's, with the atoms held. The valence electrons relax about the hole. The hole is spherical and has no spin, and the other core electrons are frozen, so there are no multiplets, spin–orbit splittings, satellites or widths. The structures were relaxed beforehand in our DFT code's HSE06. The runs have the one k-point (¼, ¼, ¼). The electron leaves the cell, and the hole's periodic images are removed by this study's own solution of Komsa and Pasquarello's model, with the layers' calculated optical permittivities. That leaves a lone hole at its nearest interface, with the thick layer on each side going on for ever, and with any layer of under 8.5 Å between them as it is. No layer has free carriers. The defect has the lowest form that a search found near its site, from starts that were built by rule or proposed by learned potentials. It's named as it was built, and its bonds show what it became. Only a few of the added and near atoms have a hole. Most near ones were picked for a bond to an added atom or for the largest change of their potential in our DFT code, so they aren't typical. Each charge has the spin that a search for lower electronic states found in our DFT code, and keeps it with the hole. Of the charges that stayed at the defect, those given are up to three that HSE06 has lowest as the Fermi level crosses the upper half of the gap of amorphous InGaZnO₄, with the one at its top, and the neutral one of a bare O vacancy. None under −4 was tried, and those over +4 only for some impurities and added protons. The defect's own images are removed by that model too, with static permittivities, and its cell is lined up with the clean stack at the far atoms. The PAW files are Ga_d, In_d, O, Si_GW and Zn. VASP's warning from BRMIX comes once, as a charged cell's run starts from neutral atoms' densities, and is harmless there. Where mixing didn't settle, a run went on by direct minimisation, and any error from FEXCP is that first try's.", "known_errors": "Against measurements, this study's HSE06 values (r²SCAN's at metals) were off on average by 0.32 eV (28.4%) in 55 shifts of atoms at interfaces or defects (with the right sign in 50 of the 51 of 0.3 eV or more), 0.33 eV (12.1%) in 16 shifts between layers (with the right sign in 16 of the 16 of 0.3 eV or more) and 0.42 eV (42% of a typical shift of 1 eV) in 38 lines counted from another element's or from a metal's Fermi level. Our marks are 25% with nine right signs in ten for each of the first two groups, and 0.5 eV for the third. By those, the first misses. Without GeO₂'s values, whose miss led us to change Ge's PAW file, the first group was 0.29 eV (26.6%) off, and the first misses. 49 more measured values have no calculated one. A measured peak's assignment to a bonding is itself often inferred, and some were measured on another shell, as Ga's and Ge's 3d. Of the shifts in the first two groups, O's 12 were 0.50 eV (32.1%) off; Ga's 6 were 0.39 eV (55%) off, too small. As a test of the frozen core, HSE06's shifts between gas molecules were set against all-electron ΔSCF in PySCF: O 1s was, on average over 15 shifts, 0.02 eV (1%) off; Ga 2p was, on average over 2 shifts, 0.08 eV (5%) too large. In r²SCAN, a cell of twice the area moved six shifts in three clean stacks by up to 0.04 eV (4% of a shift of 1 eV), and a 4 × 4 mesh of k-points by up to 0.01. A shift between two layers includes this model's interface dipole. Its error can only be judged from the band offsets, which have the functional's own error too. In our DFT code's HSE06 its barrier for holes from amorphous InGaZnO₄ into amorphous SiO₂, as a mean over its interfaces, is 0.81 eV (51%) under one laboratory's measurement. Over this study's defects the size checks average 0.02, 0.03 and 0.07 eV at charges 0, ±1 and ±2 (about 9, 3 and 6% of the initial-state changes), though far-reaching forms have none. At ±3 and ±4, where few have one, the correction for the defect's images averages 0.4 eV (25%). No higher charge has one, so those are the least sure. ", "notes": ["With the defect in charge +2, O192 lies 1.3 Å from its own site in the clean stack; 18 bonds beyond the defect's own atoms have formed or broken, so the changes include a rearrangement of the stack; the far atoms' levels scatter by up to 0.17 eV about the model of its charge (17% of a shift of 1 eV), so the correction and line-up that all its values share are less sure.", "With the defect in charge 0, the added atom has displaced one of the stack's own, which leaves O192, O242 or O218 as the interstitial, and the place and centre given are O192's; O192 lies 4.0 Å from its own site in the clean stack; 14 bonds beyond the defect's own atoms have formed or broken, so the changes include a rearrangement of the stack.", "With the defect in charge −2, the added atom has displaced one of the stack's own, which leaves O192, O242 or O218 as the interstitial, and the place and centre given are O218's."], "conventions": "A shift is positive where the binding energy is higher, and counts from a layer's mean line in the clean stack: O 1s and Ga 2p from that of the amorphous InGaZnO₄. A mean line is that of the layer's regular inner atoms, with their mean initial state and the mean screening of up to three of them. A shift's initial-state part is that of the core's Kohn–Sham level in the ground state, and its final-state part is the rest, which comes from how the hole is screened. Each binding energy is calculated as a difference from the same line in a gas, and put on an absolute scale by the measured O 1s at 539.9 eV in H₂O (as given in Huang, J. Chem. Theory Comput., 20, 7990, 2024). A shift uses no measured value. The valence edge of amorphous InGaZnO₄ is its bulk's, at the layer's middle in the clean stack, in each functional's own bands, and a crystal's includes spin–orbit coupling. Its distance from this cell's last filled level is our DFT code's, with r²SCAN's for PBEsol. A measurement from the Fermi level is higher by that level's height over the edge. An IAO charge is an atom's charge in our DFT code's intrinsic atomic orbitals, in HSE06, without the hole. Atoms keep their numbers in the clean stack. A depth counts from the plane that divides two layers, which an interface's own atoms can lie on either side of. Interface 1 is amorphous InGaZnO₄ under amorphous SiO₂. Interface 2 is amorphous InGaZnO₄ over amorphous SiO₂. Added atoms follow the last. A change is an atom's binding energy with the defect, less its own in the clean stack. Places in Å count from the defect's centre, with z across the layers. In the model of the images the defect is three Gaussian charges of either sign, at that centre and 4 Å above and below it, which add up to its own and are fitted to the far atoms' levels. A size check is what a cell of twice the area, relaxed again, would add to a line's initial-state part, going by the potential at that atom in our DFT code's HSE06. The values don't include it.", "mean_lines_of_the_clean_stack": [{"line": "Ga 2p", "layer": "amorphous InGaZnO₄", "inner_atoms": 13, "of_which_a_hole_counts_in_the_mean": 3, "shift_eV": "the zero", "Ga 2p binding energy from the valence edge of amorphous InGaZnO₄, less that of gaseous GaCl₃ from the vacuum, eV": {"HSE06": -11.17, "r²SCAN": -10.38, "PBEsol": -10.08}, "standard_deviation_of_their_initial_state_shifts_in_PBEsol_eV": 0.16, "slope_of_the_layer's_initial_state_shifts_along_z_in_PBEsol_eV_per_nm": -0.1, "part of the line that is screening by the other layers, in the continuum model, eV": 0.05}, {"line": "O 1s", "layer": "amorphous InGaZnO₄", "inner_atoms": 48, "of_which_a_hole_counts_in_the_mean": 3, "shift_eV": "the zero", "O 1s binding energy from the valence edge of amorphous InGaZnO₄, eV": {"HSE06": 527.8, "r²SCAN": 528.65, "PBEsol": 529.04}, "standard_deviation_of_their_initial_state_shifts_in_PBEsol_eV": 0.29, "slope_of_the_layer's_initial_state_shifts_along_z_in_PBEsol_eV_per_nm": -0.1, "part of the line that is screening by the other layers, in the continuum model, eV": 0.04}, {"line": "O 1s", "layer": "amorphous SiO₂", "inner_atoms": 37, "of_which_a_hole_counts_in_the_mean": 3, "shift_eV": {"HSE06": 1.6, "r²SCAN": 1.64, "PBEsol": 1.53}, "O 1s binding energy from the valence edge of amorphous InGaZnO₄, eV": {"HSE06": 529.41, "r²SCAN": 530.29, "PBEsol": 530.57}, "standard_deviation_of_their_initial_state_shifts_in_PBEsol_eV": 0.22, "slope_of_the_layer's_initial_state_shifts_along_z_in_PBEsol_eV_per_nm": 0.53, "part of the line that is screening by the other layers, in the continuum model, eV": -0.09}], "the_same_atoms_in_the_clean_stack": [{"atom": "O192", "place": "6.3 Å into the amorphous InGaZnO₄ from interface 2", "bonds_angstrom": {"Zn46": 1.949, "Zn58": 2.059, "In33": 2.136, "In27": 2.26}, "iao_charge": -1.12, "O 1s shift, eV": {"HSE06": -0.52, "r²SCAN": -0.5, "PBEsol": -0.47}, "parts_of_PBEsol's_shift_eV": {"initial_state": -0.42, "final_state": -0.05}}, {"atom": "Ga15", "place": "2.9 Å into the amorphous InGaZnO₄ from interface 2", "bonds_angstrom": {"O134": 1.816, "O218": 1.825, "O95": 1.89, "O227": 1.902}, "iao_charge": 1.02, "Ga 2p shift, eV": {"HSE06": -0.04, "r²SCAN": -0.04, "PBEsol": -0.03}, "parts_of_PBEsol's_shift_eV": {"initial_state": -0.04, "final_state": 0.01}}], "with_the_defect": [{"charge": "+2", "net_spin_moment_mu_B": 0, "Fermi levels at which our DFT code's HSE06 has it lowest of the charges that stayed at the defect, in eV over the valence edge of amorphous InGaZnO₄ where that layer comes nearest, in a gap of 2.62 eV": [0.0, 1.32], "place": "6.2 Å into the amorphous InGaZnO₄ from interface 2", "new_bonds_angstrom": {"Ga9–O231": 2.09, "In33–O246": 2.33, "In37–O130": 2.28, "Zn46–O246": 2.01, "Zn49–O61": 2.01, "Zn49–O202": 2.1, "Zn54–O108": 2.29, "Zn58–O196": 1.97, "O192–O221": 1.39, "O192–O246": 1.41}, "broken_bonds_angstrom": {"Ga9–O221": 2.39, "In27–O192": 2.84, "In28–O196": 3.4, "In33–O192": 3.36, "In36–O130": 2.83, "Zn46–O192": 2.68, "Zn49–O100": 3.11, "Zn49–O178": 2.96, "Zn54–O61": 3.0, "Zn58–O192": 2.38, "Zn58–O221": 3.2}, "atoms_with_a_hole": [{"atom": "O246", "which": "added", "place": "6.2 Å into the amorphous InGaZnO₄ from interface 2", "bonds_angstrom": {"O192": 1.412, "Zn46": 2.013, "In33": 2.333}, "bond_angles_degrees": [101, 121, 125], "iao_charge": -0.55, "O 1s shift, eV": {"HSE06": 2.63, "r²SCAN": 2.43, "PBEsol": 2.23}, "parts_of_PBEsol's_shift_eV": {"initial_state": 2.19, "final_state": 0.04}}, {"atom": "O192", "which": "bonded to the added O", "place": "6.2 Å into the amorphous InGaZnO₄ from interface 1", "bonds_angstrom": {"O221": 1.395, "O246": 1.412}, "bond_angles_degrees": [107], "iao_charge": -0.07, "O 1s shift, eV": {"HSE06": 5.35, "r²SCAN": 5.13, "PBEsol": 4.92}, "parts_of_PBEsol's_shift_eV": {"initial_state": 4.44, "final_state": 0.48}, "change_eV": {"HSE06": 5.87, "r²SCAN": 5.63, "PBEsol": 5.38}, "parts_of_PBEsol's_change_eV": {"initial_state": 4.86, "final_state": 0.52}}, {"atom": "Ga15", "which": "3.8 Å from the defect's centre", "place": "2.8 Å into the amorphous InGaZnO₄ from interface 2", "bonds_angstrom": {"O134": 1.813, "O218": 1.846, "O95": 1.884, "O227": 1.907}, "iao_charge": 1.03, "Ga 2p shift, eV": {"HSE06": 0.46, "r²SCAN": 0.44, "PBEsol": 0.43}, "parts_of_PBEsol's_shift_eV": {"initial_state": 0.44, "final_state": -0.01}, "change_eV": {"HSE06": 0.5, "r²SCAN": 0.48, "PBEsol": 0.46}, "parts_of_PBEsol's_change_eV": {"initial_state": 0.48, "final_state": -0.02}}], "near_atoms_angstrom": {"O246": [0.0, 0.0, 0.0], "O192": [-0.15, -0.27, 1.38], "Zn46": [0.93, 1.79, 0.04], "O221": [-1.45, 0.09, 1.73], "In33": [0.52, -1.58, -1.64], "In27": [-2.46, -1.05, -0.09], "O232": [-1.56, -1.28, -2.04], "O69": [-0.53, 2.7, 1.07], "O89": [-2.77, 1.03], "O227": [0.28, 2.45, -1.79], "O111": [2.51, -1.58], "O125": [-0.05, -3.13], "O242": [2.79, 1.48, -0.14], "O218": [1.36, -0.13, -2.86], "In40": [-1.65, 2.81, -0.86], "Zn48": [-0.19, -3.02, 1.54], "O73": [1.85, 1.26, 2.7], "Ga15": [0.62, 1.48, -3.39]}, "PBEsol's initial-state changes of the near atoms' lines, with no hole, eV": {"O192 1s": 4.86, "Zn46 2p": 0.61, "O221 1s": 2.59, "In33 3d": 0.75, "In27 3d": 0.81, "O232 1s": 0.7, "O69 1s": 0.55, "O89 1s": 0.31, "O227 1s": 0.4, "O111 1s": 0.41, "O125 1s": 0.59, "O242 1s": 0.1, "O218 1s": 0.64, "In40 3d": 0.44, "Zn48 2p": 0.69, "O73 1s": 0.44}}, {"charge": "0", "net_spin_moment_mu_B": 0, "Fermi levels at which our DFT code's HSE06 has it lowest of the charges that stayed at the defect, in eV over the valence edge of amorphous InGaZnO₄ where that layer comes nearest, in a gap of 2.62 eV": [1.33, 1.94], "place": "5.7 Å into the amorphous InGaZnO₄ from interface 1", "new_bonds_angstrom": {"Ga9–O192": 2.11, "Ga16–O192": 1.93, "In27–O246": 2.23, "In33–O246": 2.13, "Zn46–O246": 1.93, "Zn49–O61": 2.06, "Zn49–O202": 2.18, "Zn54–O108": 2.21, "Zn58–O246": 2.05, "O192–O231": 1.44}, "broken_bonds_angstrom": {"Ga16–O231": 2.53, "In27–O192": 2.83, "In33–O192": 4.95, "Zn46–O192": 5.82, "Zn49–O100": 3.09, "Zn49–O178": 2.74, "Zn54–O61": 2.95, "Zn58–O192": 3.76}, "atoms_with_a_hole": [{"atom": "O246", "which": "added, and now on one of the stack's own sites", "place": "6.2 Å into the amorphous InGaZnO₄ from interface 2", "bonds_angstrom": {"Zn46": 1.934, "Zn58": 2.046, "In33": 2.127, "In27": 2.229}, "iao_charge": -1.12, "O 1s shift, eV": {"HSE06": -0.41, "r²SCAN": -0.39, "PBEsol": -0.37}, "parts_of_PBEsol's_shift_eV": {"initial_state": -0.37, "final_state": 0.0}}, {"atom": "O192", "which": "0.0 Å from the defect's centre", "place": "5.7 Å into the amorphous InGaZnO₄ from interface 1", "bonds_angstrom": {"O231": 1.44, "Ga16": 1.932, "Ga9": 2.112}, "bond_angles_degrees": [96, 117, 145], "iao_charge": -0.42, "O 1s shift, eV": {"HSE06": 2.13, "r²SCAN": 2.05, "PBEsol": 1.93}, "parts_of_PBEsol's_shift_eV": {"initial_state": 1.55, "final_state": 0.38}, "change_eV": {"HSE06": 2.66, "r²SCAN": 2.54, "PBEsol": 2.4}, "parts_of_PBEsol's_change_eV": {"initial_state": 1.96, "final_state": 0.44}}, {"atom": "Ga15", "which": "7.5 Å from the defect's centre", "place": "2.8 Å into the amorphous InGaZnO₄ from interface 2", "bonds_angstrom": {"O134": 1.817, "O218": 1.826, "O95": 1.892, "O227": 1.901}, "iao_charge": 1.02, "Ga 2p shift, eV": {"HSE06": 0.01, "r²SCAN": 0.0, "PBEsol": 0.02}, "parts_of_PBEsol's_shift_eV": {"initial_state": 0.0, "final_state": 0.02}, "change_eV": {"HSE06": 0.05, "r²SCAN": 0.05, "PBEsol": 0.04}, "parts_of_PBEsol's_change_eV": {"initial_state": 0.04, "final_state": 0.0}}], "near_atoms_angstrom": {"O192": [0.0, 0.0, 0.0], "O231": [0.94, 0.14, -1.08], "Ga16": [-0.03, -1.93, 0.0], "Ga9": [-0.44, 1.74, 1.12], "O128": [-0.62, -1.79, 1.75], "O121": [-1.3, 2.4, -0.6], "In27": [0.54, 1.99, -1.94], "Zn48": [2.69, -0.75, -0.61], "O188": [0.28, 1.06, 2.7], "O221": [1.13, 2.7, 0.16], "O214": [1.76, -2.35, 0.06], "O79": [-2.3, 1.1, 1.49], "O62": [-1.26, -2.58, -1.17], "In37": [0.93, -0.97, 2.86], "O225": [-1.26, 0.44, -2.94], "In32": [-2.65, -0.97, 1.61], "Ga4": [-2.87, 1.46, -0.46], "O246": [2.72, 2.46, -1.98], "Ga15": [3.27, 4.14, -5.39]}, "PBEsol's initial-state changes of the near atoms' lines, with no hole, eV": {"O192 1s": 1.96, "O231 1s": 1.78, "Ga16 2p": 0.41, "Ga9 2p": -0.13, "O128 1s": 0.01, "O121 1s": -0.22, "In27 3d": 0.0, "Zn48 2p": 0.23, "O188 1s": -0.09, "O221 1s": 0.06, "O214 1s": 0.43, "O79 1s": -0.05, "O62 1s": 0.05, "In37 3d": -0.02, "O225 1s": -0.02, "In32 3d": 0.15, "Ga4 2p": 0.06}}, {"charge": "−2", "net_spin_moment_mu_B": 0, "Fermi levels at which our DFT code's HSE06 has it lowest of the charges that stayed at the defect, in eV over the valence edge of amorphous InGaZnO₄ where that layer comes nearest, in a gap of 2.62 eV": [1.95, 2.62], "place": "1.8 Å into the amorphous InGaZnO₄ from interface 2", "new_bonds_angstrom": {"Ga10–O246": 1.92, "Ga15–O246": 1.91, "In33–O246": 2.1, "Zn43–O218": 1.94, "Zn46–O246": 2.11}, "broken_bonds_angstrom": {"In33–O218": 3.15, "Zn43–O87": 3.21}, "atoms_with_a_hole": [{"atom": "O246", "which": "added, and now 1.2 Å from the nearest of the stack's own sites", "place": "4.4 Å into the amorphous InGaZnO₄ from interface 2", "bonds_angstrom": {"Ga15": 1.91, "Ga10": 1.924, "In33": 2.103, "Zn46": 2.114}, "iao_charge": -0.88, "O 1s shift, eV": {"HSE06": -0.78, "r²SCAN": -0.76, "PBEsol": -0.71}, "parts_of_PBEsol's_shift_eV": {"initial_state": -0.91, "final_state": 0.2}, "size_check_eV": -0.13}, {"atom": "O192", "which": "4.7 Å from the defect's centre", "place": "6.4 Å into the amorphous InGaZnO₄ from interface 2", "bonds_angstrom": {"Zn46": 1.983, "Zn58": 1.998, "In33": 2.185, "In27": 2.187}, "iao_charge": -1.12, "O 1s shift, eV": {"HSE06": -1.19, "r²SCAN": -1.14, "PBEsol": -1.07}, "parts_of_PBEsol's_shift_eV": {"initial_state": -1.05, "final_state": -0.02}, "change_eV": {"HSE06": -0.66, "r²SCAN": -0.65, "PBEsol": -0.61}, "parts_of_PBEsol's_change_eV": {"initial_state": -0.63, "final_state": 0.02}, "size_check_eV": -0.09}, {"atom": "Ga15", "which": "bonded to the added O", "place": "2.9 Å into the amorphous InGaZnO₄ from interface 2", "bonds_angstrom": {"O218": 1.87, "O134": 1.88, "O246": 1.91, "O95": 1.949, "O227": 2.071}, "iao_charge": 0.97, "Ga 2p shift, eV": {"HSE06": -1.12, "r²SCAN": -1.09, "PBEsol": -1.02}, "parts_of_PBEsol's_shift_eV": {"initial_state": -1.1, "final_state": 0.08}, "change_eV": {"HSE06": -1.09, "r²SCAN": -1.05, "PBEsol": -1.0}, "parts_of_PBEsol's_change_eV": {"initial_state": -1.06, "final_state": 0.06}, "size_check_eV": 0.03}], "near_atoms_angstrom": {"O218": [0.0, 0.0, 0.0], "Ga15": [-0.35, 1.52, 1.04], "Zn43": [-1.59, 0.13, -1.1], "In29": [1.75, -0.96, 0.22], "O134": [-2.1, 1.41, 0.35], "O246": [0.39, 0.55, 2.51], "O222": [2.44, -1.27], "O115": [0.56, -2.6, 1.29], "O95": [0.96, 2.78, 0.35], "O211": [-1.59, -1.43, -2.09], "In33": [-0.58, -1.3, 2.81], "O119": [2.91, 1.51], "O99": [0.63, -3.27], "Zn59": [2.86, 1.91, 0.04], "O213": [1.9, -2.64, -1.1], "O138": [-1.93, 1.24, -2.73], "Si152": [2.19, 0.29, -2.85], "O192": [-1.23, -0.13, 4.54]}, "PBEsol's initial-state changes of the near atoms' lines, with no hole, eV": {"O218 1s": -1.69, "Ga15 2p": -1.06, "Zn43 2p": -0.97, "In29 3d": -0.88, "O134 1s": -1.01, "O222 1s": -0.91, "O115 1s": -0.5, "O95 1s": -0.65, "O211 1s": -0.99, "In33 3d": -0.33, "O119 1s": -0.62, "O99 1s": -0.64, "Zn59 2p": -0.62, "O213 1s": -0.29, "O138 1s": -0.83, "Si152 2p": -0.73}}], "agreement_of_the_functionals_on_the_changes": {"margin": 0.1, "all methods": {"on_each_atom's_sign": {"agree": 5, "disagree": 0, "too_close_to_tell": 1}, "on_each_pair's_order": {"agree": 15, "disagree": 0}}, "r²SCAN against HSE06": {"on_each_atom's_sign": {"agree": 5, "disagree": 0, "too_close_to_tell": 1}, "on_each_pair's_order": {"agree": 15, "disagree": 0}, "mean_difference": -0.055, "mean_absolute_difference_as_percent_of_the_mean_size": 4.0, "mean_absolute_difference_in_changes_between_atoms_as_percent_of_their_mean_size": 4.0}, "PBEsol against HSE06": {"on_each_atom's_sign": {"agree": 5, "disagree": 0, "too_close_to_tell": 1}, "on_each_pair's_order": {"agree": 15, "disagree": 0}, "mean_difference": -0.11, "mean_absolute_difference_as_percent_of_the_mean_size": 8.7, "mean_absolute_difference_in_changes_between_atoms_as_percent_of_their_mean_size": 8.5}}, "median minutes for one hole on 32 CPUs, with each functional starting from the last one's orbitals": {"PBEsol": 7.0, "r²SCAN": 6.2, "HSE06": 65.8}, "run_times": ["single points of the ground state in VASP, in PBEsol, then r²SCAN, then HSE06, 4 runs (245 to 246 atoms): 4,713 to 7,066 s each on 32 vCPUs (AMD EPYC, Intel Xeon).", "single points with a core hole in VASP, in PBEsol, then r²SCAN, then HSE06, 20 runs (245 to 246 atoms): 3,566 to 8,975 s each on 32 vCPUs (AMD EPYC, Intel Xeon)."]}